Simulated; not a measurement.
{"formula": "Cs2Mn(SO4)2·6H2O", "space_group": "P2_1/c", "property": "effective masses", "method": {"name": "r²SCAN+U without spin–orbit coupling or phonons, as the bare bands' conductivity masses, averaged over each edge's carriers at 300 K", "program": "The DFT code and BoltzTraP2 26.3.1"}, "notes": ["A carrier's mass is the harmonic mean over directions.", "The distance to the next band is the least at one k-point, among the states within 0.1 eV of the edge.", "A density-of-states mass is that of one band with both spins which would hold as many carriers.", "The moments are held in their order, which a real crystal may have lost at 300 K. Another order, even of nearly the same energy, can halve or double a heavy mass.", "Values are capped at 50 mₑ. A heavier mass is only rough, and the interpolation's noise can make it far too light.", "These masses can depend strongly on the U, and with the same U two codes differed by a quarter in one of our tests. Real carriers in such a crystal may hop as small polarons, which are left out.", "Coordinates of k are in the reciprocal axes of the conventional cell.", "The remaining notes are on the crystal's structure and ground state.", "In our tests on oxides of divalent Mn or Ni, the gap in r²SCAN with a U was mostly too narrow, by up to 1.8 eV.", "r²SCAN+U can choose the wrong magnetic order, or give one to a crystal that really has none."], "caution": "Some of these results are doubtful; see the notes after them.", "structure": {"cell": {"a": 6.388, "b": 12.946, "c": 9.388, "beta": 107.11}, "sites": [["Cs", "4e", 0.3546, 0.1441, 0.6324], ["Mn", "2a", 0, 0, 0], ["H", "4e", 0.0247, 0.6867, 0.6576], ["H", "4e", 0.079, 0.6011, 0.7814], ["H", "4e", 0.0899, 0.1312, 0.2426], ["H", "4e", 0.3182, 0.6442, 0.5205], ["H", "4e", 0.321, 0.1023, 0.219], ["H", "4e", 0.3443, 0.5661, 0.4014], ["S", "4e", 0.2612, 0.6441, 0.1025], ["O", "4e", 0.0013, 0.1138, 0.8237], ["O", "4e", 0.0613, 0.6811, 0.1376], ["O", "4e", 0.1649, 0.1149, 0.1683], ["O", "4e", 0.2007, 0.5783, 0.9681], ["O", "4e", 0.304, 0.5704, 0.4943], ["O", "4e", 0.3919, 0.7338, 0.08], ["O", "4e", 0.3977, 0.5821, 0.2299]], "relaxed_in": "r²SCAN+U (U = 1.7 eV on Mn)", "starting_structure": "a calculated one from the Materials Project"}, "values": {"electron_mass_mₑ": 0.51, "electron_masses_by_direction_mₑ": {"at 4° from c": 0.49, "at 4° from the normal to the bc plane": 0.51, "along b": 0.52}, "electron_density_of_states_mass_mₑ": 0.32, "effective_density_of_conduction_states_at_300_K_per_cm3": 4.5e+18, "conduction_bottom_at": "Γ", "distance_to_the_next_conduction_band_of_its_spin_eV": 0.78, "distance_to_the_conduction_bottom_of_the_other_spin_eV": 0.14, "hole_mass_mₑ": "over 50", "hole_masses_by_direction_mₑ": {"at 21° from a": 36, "along [101]": "over 50", "along b": "over 50"}, "hole_density_of_states_mass_mₑ": 12, "effective_density_of_valence_states_at_300_K_per_cm3": 1e+21, "valence_top_at": "zone-boundary point k = (0.5, 0, 0)", "distance_to_the_next_valence_band_of_its_spin_eV": 0.0, "distance_to_the_valence_top_of_the_other_spin_eV": 1.28}, "ground_state": {"method": "r²SCAN+U", "program": "dft", "energy_above_hull_meV_per_atom": 0, "magnetic_order": "ferromagnetic", "kind_of_order_is_decided_in_this_method": false}, "notes_on_the_results": {"notes": ["Holes, whose edge lies at the zone-boundary point k = (0.5, 0, 0): 36.3 mₑ at 21° from a, 71 along [101] and 190 along b, with a harmonic mean of 64. Their density-of-states mass, that of one band with both spins which would hold as many carriers as all their valleys do, is 11.6 mₑ. At the edge's own wavevector, the next band of its spin lies 0.01 eV lower. Among the states within 0.1 eV of the edge, that vertical distance falls to zero. The other spin's edge lies about 1.28 eV lower.", "The remaining notes are on the crystal's structure and ground state.", "The magnetic order is undecided, since the lowest states are too close to rank with confidence.", "The gap depends on the order: in r²SCAN+U and on the same k-points, another state, with opposed spins and no net moment, has a gap that is 0.07 eV wider."], "on_the_method": {"known_error": "We have no test on magnets or on bands as narrow as its holes', whose masses depend strongly on the functional and the U, and whose real carriers often hop as small polarons."}}, "run_times": {"this_property": ["r²SCAN+U single point with band energies, 6 runs (62 atoms, 63 k-points, spin-polarised): from 59 s (bands at 42 k-points) to 4.5 min (bands at 320 k-points) on 16 vCPUs, summing to 15 min.", "BoltzTraP2, band interpolation and Boltzmann transport (62 atoms, 7 bands, 323 irreducible k-points): 13 s on 4 vCPUs (AMD EPYC).", "Together these used 4.0 vCPU-hours."]}}